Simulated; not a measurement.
{"subject": "Diffusion of one Nb adatom at a B step (with a triangular microfacet) of Pd(111)", "series": ["Adatoms at a B step (with a triangular microfacet) of Pd(111), in which the adatom changes", "Nb adatoms at a B step (with a triangular microfacet) of metals' close-packed faces, in which the substrate's metal changes"], "substrate": "The cell has Pd₉₆ and one adatom, in 10.96 × 12.85 Å at 90°, and is 24.9 Å high. It was cut from the fcc crystal (a = 3.875 Å in PBEsol), with close-packed rows along x, and its lowest 48 atoms are held. The slab is the vicinal (3 3 2) face, whose straight steps have no kinks and lie only five or six rows apart. The clean slab was relaxed in each semilocal method, also from one random shake, which found nothing lower by over 0.02 eV. No other reconstruction was tried, whatever the real face does.", "method": {"PBEsol": "Plane-wave PAW in the DFT code, with a cutoff of 420 eV (the middle of a smooth one), 3 × 3 k-points centred on Γ, Gaussian smearing of 0.15 eV extrapolated to zero, and a dipole correction. Sites and saddles were run without spin, unless a test of each found a lower magnetic state. Each site and saddle is converged to 0.03 eV/Å on DFT's own forces, and each saddle's DFT curvature along its path is negative or nearly zero, unless a doubt says otherwise. Forces had an SCF tolerance of 1e-6 eV an atom, which is looser than the default. Each energy had the default, and the program's search for lower electronic states. In a magnetic slab that search keeps the order of the slab's moments.", "r²SCAN+rVV10": "Converged in the same way at its own lattice constant (+0.4%), with a cutoff of 450 eV. Its points began at PBEsol's, and it had no search of its own for other sites or paths.", "RPBE": "Converged in the same way at its own lattice constant (+2.7%), with a cutoff of 420 eV. Its points began at PBEsol's, and it had no search of its own for other sites or paths.", "search": "The learned potential PET-MAD-S v1.6.0, corrected to this case's 43 PBEsol points, proposed the structures. From 18 unlike places it found 6 sites and traced 7 paths between sites, and 1 exchange with one surface atom, of which DFT followed the lowest if it came within about 0.6 eV of the hops. Every energy here is DFT's, but which sites a saddle joins, and the stability of each point in other directions, rest on that corrected potential.", "left_out": "The energies have no zero-point or thermal part, and no spin–orbit coupling. The cell is neutral, and the surface has no defects but those named."}, "known_errors": ["Against 5 measured barriers along steps, r²SCAN+rVV10's median error is 35% (0.27 eV), and against 10 measured Ehrlich–Schwoebel barriers it is 0.15 eV (120% of their mean size), with 0.68 eV the worst. PBEsol's are 39% and 136%, and RPBE's 30% and 98%. Always guessing the median measured value would err by 18% and 0.05 eV (44%), so both miss our marks. It was noticed afterwards that one measured descent probably counts from a trap at the step's brink. Counted so, r²SCAN+rVV10's median error falls to 0.10 eV (85%), which still misses. Real steps have kinks, at which descent can be easier. On flat faces, mostly of metals, r²SCAN+rVV10's barriers have a median error of 26% against 87 measurements, which misses our mark of 20%.", "Against 26 measured adsorption energies of metal atoms, nearly all on metals, r²SCAN+rVV10's median error is 26% (0.53 eV; always guessing the measured median gives 15%), and it binds too strongly in 21. That misses our mark of 10%.", "A harder search from other starts, begun on another potential, was made for 7 random cases of this sort (1 slower one had not ended, and may do worse). It changed none of 27 barriers by over 0.03 eV, and 1 more had a value in only one of the searches. Rearranged structures are only met by chance, and it met one over 0.1 eV below the usual search's lowest in none of those cases.", "In 4 random cases at steps, one more layer with a finer k-mesh and more vacuum changed barriers by a mean of 0.02 eV (4% of their mean size) and at most 0.05 eV, and adsorption energies by a mean of 0.01 eV (1% or less of their mean size) and at most 0.01 eV. It changed one case's Ehrlich–Schwoebel barriers by more, from +0.09 to -0.06 eV by a hop, and from -0.07 to -0.16 by exchange. Wider terraces weren't tried. "], "meanings": "An adsorption energy is from the clean slab and the free atom, and is negative where the atom binds. The terrace's hop runs along the step, between the first and second rows behind the edge's own. A barrier for descending counts from the lowest site at the brink, or from the terrace's if the brink has none. An Ehrlich–Schwoebel barrier is the descent's saddle less that of the terrace's hop. In an exchange the adatom takes the place of an atom of the edge, and pushes it out to the step's foot. Exchange on the terrace and along the foot isn't covered, though on some (100) faces it is the terrace's easier move.", "doubts": ["Some of these results are doubtful; see the notes after them."], "energies_eV": {"barrier for hopping on the terrace": {"PBEsol": 0.064, "r²SCAN+rVV10": 0.072, "RPBE": 0.09}, "barrier for hopping along the step's foot": {"PBEsol": 0.399, "r²SCAN+rVV10": 0.423, "RPBE": 0.22}, "barrier for descending by a hop": {"PBEsol": 1.423, "r²SCAN+rVV10": 1.43, "RPBE": 1.319}, "Ehrlich–Schwoebel barrier, by a hop": {"PBEsol": 1.36, "r²SCAN+rVV10": 1.358, "RPBE": 1.228}, "barrier for descending by exchange": {"PBEsol": 0.099, "r²SCAN+rVV10": 0.161, "RPBE": 0.144}, "Ehrlich–Schwoebel barrier, by exchange": {"PBEsol": 0.035, "r²SCAN+rVV10": 0.089, "RPBE": 0.054}, "energy at the step's foot, from the terrace": {"PBEsol": -1.476, "r²SCAN+rVV10": -1.509, "RPBE": -1.27}, "adsorption energy at the step's foot": {"PBEsol": -8.427, "r²SCAN+rVV10": -7.393, "RPBE": -6.868}, "adsorption energy in the rearranged structure": {"PBEsol": -9.291}}, "agreement_between_methods": ["The barrier for hopping along the step's foot spans 0.203 eV among these 3 methods, or 58% of their mean size.", "The adsorption energy at the step's foot spans 1.559 eV among these 3 methods, or 21% of their mean size.", "Of descent by a hop and descent by exchange, descent by exchange is lower in PBEsol, r²SCAN+rVV10 and RPBE.", "They agree on the sign of each energy that more than one of them gives."], "rates_per_second": {"about": "At 25, 100, 250 and 400 °C, for crossing one copy of that saddle from the site that its barrier counts from, by transition-state theory with no tunnelling or recrossing. Every method takes PBEsol's prefactors, which treat the adatom alone, on a held slab, as a quantum harmonic oscillator. The prefactors haven't been checked against measurements, and an error of 0.1 eV in a barrier changes a rate 49-fold at 25 °C and 5.6-fold at 400 °C.", "hopping on the terrace": {"prefactor": "4.0e12, 4.0e12, 4.0e12, 4.0e12 (from vibrations of 4.7, 4.7 and 6.9 THz at the site, and 5.6 and 6.8 THz across the saddle)", "note": "The barrier is under 3 kT from 25 °C in PBEsol and r²SCAN+rVV10, and from 100 °C in RPBE. The motion is then no longer by separate hops, and the rate is only a scale.", "PBEsol": "3.3e11, 5.5e11, 9.7e11, 1.3e12", "r²SCAN+rVV10": "2.5e11, 4.3e11, 8.1e11, 1.2e12", "RPBE": "1.2e11, 2.4e11, 5.4e11, 8.5e11", "fastest_over_slowest": "2.8, 2.2, 1.8, 1.6"}, "hopping along the step's foot": {"prefactor": "4.0e12, 4.0e12, 4.0e12, 4.0e12 (assumed to be that for hopping on the terrace, so these rates may be tenfold off or more)", "PBEsol": "7.3e5, 1.6e7, 5.7e8, 4.1e9", "r²SCAN+rVV10": "2.9e5, 7.8e6, 3.4e8, 2.7e9", "RPBE": "7.7e8, 4.3e9, 3.0e10, 9.0e10", "fastest_over_slowest": "2.7e3, 5.5e2, 90, 33"}, "descending by a hop": {"prefactor": "3.3e12, 3.3e12, 3.3e12, 3.3e12 (from vibrations of 4.7, 4.7 and 6.9 THz at the site, and 6.3 and 7.3 THz across the saddle)", "PBEsol": "2.9e-12, 2.0e-7, 6.4e-2, 7.2e1", "r²SCAN+rVV10": "2.2e-12, 1.6e-7, 5.5e-2, 6.4e1", "RPBE": "1.6e-10, 5.0e-6, 6.4e-1, 4.3e2", "fastest_over_slowest": "75, 32, 12, 6.8"}, "descending by exchange": {"prefactor": "4.0e12, 4.0e12, 4.0e12, 4.0e12 (assumed to be that for hopping on the terrace, so these rates may be tenfold off or more)", "note": "The barrier is under 3 kT from 250 °C in PBEsol, and from 400 °C in r²SCAN+rVV10 and RPBE. The motion is then no longer by separate hops, and the rate is only a scale.", "PBEsol": "8.6e10, 1.9e11, 4.5e11, 7.3e11", "r²SCAN+rVV10": "7.7e9, 2.7e10, 1.1e11, 2.5e11", "RPBE": "1.5e10, 4.6e10, 1.6e11, 3.3e11", "fastest_over_slowest": "11, 6.9, 4, 2.9"}}, "sites_and_saddles_in_PBEsol": {"terrace site": {"nearest_neighbours_A": "3 Pd at 2.30", "distance_beyond_the_edge's_row_A": -3.83, "height_over_the_edge's_row_A": 1.59, "most_displaced_atom_of_the_slab": "Pd, by 0.26 Å", "adatom's_Bader_charge_e": 1.17, "adatom's_Hirshfeld_moment_muB": 0.0, "change_in_the_work_function_eV": -0.71, "atoms_around_the_adatom_A": "Nb 0.00 0.00 0.00; Pd 0.00 1.99 -1.14; Pd -1.53 -0.61 -1.61; Pd 1.53 -0.61 -1.61; Pd 0.00 -2.84 -1.96; Pd -2.73 1.77 -1.17; Pd 2.73 1.77 -1.17; Pd 0.00 0.65 -3.60"}, "saddle on the terrace": {"energy_over_the_terrace_site_eV": 0.064, "nearest_neighbours_A": "1 Pd at 2.27, 1 Pd at 2.28, 1 Pd at 2.36", "distance_beyond_the_edge's_row_A": -3.19, "height_over_the_edge's_row_A": 1.57, "most_displaced_atom_of_the_slab": "Pd, by 0.34 Å", "adatom's_Bader_charge_e": 1.17, "adatom's_Hirshfeld_moment_muB": 0.0, "change_in_the_work_function_eV": -0.68, "adatom's_rough_share_of_the_motion_along_the_path": 0.51, "atoms_around_the_adatom_A": "Nb 0.00 0.00 0.00; Pd -1.27 1.38 -1.28; Pd 0.39 -1.38 -1.77; Pd 1.71 1.15 -1.15; Pd -2.34 -1.13 -1.56; Pd 0.30 3.50 -0.95; Pd 3.08 -1.20 -1.68; Pd -1.05 0.03 -3.70; Pd 1.68 0.02 -3.74; Pd 0.30 2.38 -3.36"}, "saddle of the descent by a hop": {"energy_over_the_terrace_site_eV": 1.423, "nearest_neighbours_A": "2 Pd at 2.21", "distance_beyond_the_edge's_row_A": 0.62, "height_over_the_edge's_row_A": 1.12, "most_displaced_atom_of_the_slab": "Pd, by 0.40 Å", "adatom's_Bader_charge_e": 1.06, "adatom's_Hirshfeld_moment_muB": 0.0, "change_in_the_work_function_eV": -0.71, "adatom's_rough_share_of_the_motion_along_the_path": 0.85, "atoms_around_the_adatom_A": "Nb 0.00 0.00 0.00; Pd 1.77 -0.44 -1.25; Pd -1.77 -0.43 -1.25; Pd 0.00 -2.52 -1.36; Pd 0.00 0.93 -2.80; Pd -1.37 -1.45 -3.62; Pd 1.36 -1.45 -3.62"}, "saddle of the descent by exchange": {"energy_over_the_terrace_site_eV": 0.099, "nearest_neighbours_A": "2 Pd at 2.27, 1 Pd at 2.39", "distance_beyond_the_edge's_row_A": -1.84, "height_over_the_edge's_row_A": 1.55, "most_displaced_atom_of_the_slab": "Pd, by 0.24 Å", "adatom's_Bader_charge_e": 1.15, "adatom's_Hirshfeld_moment_muB": 0.0, "change_in_the_work_function_eV": -0.73, "adatom's_rough_share_of_the_motion_along_the_path": 0.58, "atoms_around_the_adatom_A": "Nb 0.00 0.00 0.00; Pd 1.61 -0.24 -1.59; Pd -1.61 -0.24 -1.59; Pd 0.00 2.14 -1.05; Pd 0.00 -2.43 -1.78; Pd 2.75 2.12 -1.16; Pd -2.75 2.12 -1.16; Pd 0.00 1.04 -3.54"}, "site at the step's foot": {"energy_over_the_terrace_site_eV": -1.476, "nearest_neighbours_A": "1 Pd at 2.42, 2 Pd at 2.46, 2 Pd at 2.49", "distance_beyond_the_edge's_row_A": 2.27, "height_over_the_edge's_row_A": -0.23, "most_displaced_atom_of_the_slab": "Pd, by 0.22 Å", "adatom's_Bader_charge_e": 1.26, "adatom's_Hirshfeld_moment_muB": 0.0, "change_in_the_work_function_eV": -0.3, "atoms_around_the_adatom_A": "Nb 0.00 0.00 0.00; Pd 0.00 -0.98 -2.21; Pd 1.40 1.36 -1.50; Pd -1.40 1.36 -1.50; Pd 1.38 -2.07 -0.08; Pd -1.38 -2.07 -0.08; Pd 2.76 -0.91 -2.06; Pd -2.76 -0.91 -2.06; Pd 0.00 3.71 -1.24"}, "saddle along the step's foot": {"energy_over_the_terrace_site_eV": -1.077, "nearest_neighbours_A": "1 Pd at 2.35, 1 Pd at 2.36, 1 Pd at 2.44, 1 Pd at 2.51, 1 Pd at 2.63", "distance_beyond_the_edge's_row_A": 1.48, "height_over_the_edge's_row_A": -0.35, "most_displaced_atom_of_the_slab": "Pd, by 1.16 Å, with its neighbours 1 Nb at 2.35 Å", "adatom's_Bader_charge_e": 1.36, "adatom's_Hirshfeld_moment_muB": 0.0, "change_in_the_work_function_eV": -0.21, "adatom's_rough_share_of_the_motion_along_the_path": 0.41, "atoms_around_the_adatom_A": "Nb 0.00 0.00 0.00; Pd -0.33 -2.05 1.10; Pd 1.24 -0.18 -2.01; Pd -1.62 -0.19 -1.81; Pd -0.22 2.15 -1.28; Pd 2.25 -1.36 0.16; Pd -2.86 -1.48 0.16; Pd -0.22 -2.51 -2.16; Pd 2.52 2.13 -1.37; Pd -2.97 2.14 -1.39; Pd 1.14 -3.84 -0.22; Pd -0.23 0.96 -3.93"}, "rearranged structure": {"energy_over_the_terrace_site_eV": -2.34, "nearest_neighbours_A": "1 Pd at 2.48, 1 Pd at 2.50, 1 Pd at 2.55, 1 Pd at 2.61, 1 Pd at 2.63, 1 Pd at 2.64, 1 Pd at 2.66, 1 Pd at 2.70", "distance_beyond_the_edge's_row_A": 0.02, "height_over_the_edge's_row_A": -0.15, "most_displaced_atom_of_the_slab": "Pd, by 2.51 Å, with its neighbours 1 Nb at 2.50, 1 Pd at 2.63, 1 Pd at 2.66, 1 Pd at 2.73 Å", "adatom's_Bader_charge_e": 1.4, "adatom's_Hirshfeld_moment_muB": 0.0, "change_in_the_work_function_eV": -0.17, "atoms_around_the_adatom_A": "Nb 0.00 0.00 0.00; Pd 0.00 -1.09 -2.23; Pd -1.06 2.18 0.63; Pd 1.36 1.32 -1.71; Pd -1.37 1.27 -1.82; Pd -1.35 -2.26 -0.13; Pd 2.63 0.03 0.24; Pd 1.35 -2.29 -0.12; Pd -2.70 0.03 0.22; Pd 2.74 -1.06 -2.22; Pd -2.75 -1.08 -2.23; Pd 0.03 3.64 -1.31"}}, "clean_surface": {"work_function_eV": {"PBEsol": 5.19, "r²SCAN+rVV10": 5.08, "RPBE": 4.87}, "largest_Hirshfeld_moment_of_an_atom_muB": {"PBEsol": 0.0, "r²SCAN+rVV10": 0.47, "RPBE": 0.37}}, "free_atom": {"moment_muB": {"PBEsol": 5.0, "r²SCAN+rVV10": 5.0, "RPBE": 5.0}, "has_fractional_occupations_in": ["PBEsol"]}, "notes_on_the_results": {"doubts": ["The search met a structure in which the atom has gone beneath the surface, or displaced or reacted with its atoms, and which is 0.86 eV lower in PBEsol. So any barriers are those of a metastable adatom. In PBEsol that structure is the exchange's end.", "For the terrace site, saddle on the terrace, saddle of the descent by a hop, saddle of the descent by exchange, site at the step's foot, saddle along the step's foot, rearranged structure and clean slab, the program warned in PBEsol that it couldn't rule out a lower magnetic state.", "The clean slab is magnetic in r²SCAN+rVV10 (up to 0.47 μB on an atom) and RPBE (up to 0.37 μB on an atom), but not in PBEsol. That magnetism may be an error of the functional, which its values then carry."]}, "run_times": ["r²SCAN+rVV10 relaxation of a bulk metal in the DFT code (1 atoms): 9 s on 8 vCPUs (AMD EPYC).", "r²SCAN+rVV10 relaxation of a clean slab (96 atoms): 2,330 s on 16 vCPUs (Intel Xeon).", "PBEsol relaxation of a bulk metal in the DFT code (1 atoms): 7 s on 8 vCPUs (AMD EPYC).", "PBEsol relaxation of a clean slab, 2 runs (96 atoms): 336 to 835 s each on 16 vCPUs (AMD EPYC, AMD EPYC 9755).", "search for sites and paths on the learned potential PET-MAD-S v1.6.0 (97 atoms): 444 s on 8 vCPUs (AMD EPYC).", "PBEsol single points that steer the search in the DFT code, 7 runs (97 atoms): 11 to 22 s each on one H100.", "search for sites and paths on the learned potential PET-MAD-S v1.6.0, corrected to the DFT points so far, 4 runs (97 atoms): 302 to 804 s each on 8 vCPUs (AMD EPYC, Intel Xeon).", "PBEsol points that settle a minimum, and its search for lower states, in the DFT code, 6 runs (97 atoms): 54 to 77 s each on one H100.", "PBEsol points that settle a saddle, and its search for lower states, in the DFT code, 5 runs (97 atoms): 57 to 88 s each on one H100.", "PBEsol single point of a clean slab, with the search for lower states, in the DFT code (96 atoms): 1,041 s on 16 vCPUs (AMD EPYC).", "PBEsol states of a free atom in the DFT code (1 atoms): 28 s on 8 vCPUs (AMD EPYC).", "PBEsol single points for the adatom's vibrations in the DFT code, 3 runs (97 atoms): 24 to 33 s each on one H100.", "r²SCAN+rVV10 single point of a clean slab, with the search for lower states, in the DFT code (96 atoms): 1,230 s on 16 vCPUs (AMD EPYC 9755).", "r²SCAN+rVV10 states of a free atom in the DFT code (1 atoms): 89 s on 8 vCPUs (AMD EPYC).", "r²SCAN+rVV10 points that settle a saddle, and its search for lower states, in the DFT code, 5 runs (97 atoms): 65 to 115 s each on one H100.", "r²SCAN+rVV10 points that settle a minimum, and its search for lower states, in the DFT code, 4 runs (97 atoms): 50 to 81 s each on one H100.", "RPBE relaxation of a bulk metal in the DFT code (1 atoms): 12 s on 8 vCPUs (AMD EPYC).", "RPBE relaxation of a clean slab, 2 runs (96 atoms): 258 to 980 s each on 16 vCPUs (AMD EPYC 9755).", "RPBE single point of a clean slab, with the search for lower states, in the DFT code (96 atoms): 571 s on 16 vCPUs (AMD EPYC).", "RPBE states of a free atom in the DFT code (1 atoms): 17 s on 8 vCPUs (AMD EPYC).", "RPBE points that settle a saddle, and its search for lower states, in the DFT code, 5 runs (97 atoms): 56 to 85 s each on one H100.", "RPBE points that settle a minimum, and its search for lower states, in the DFT code, 4 runs (97 atoms): 45 to 58 s each on one H100."]}